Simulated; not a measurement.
{"formula": "C17H15CuNO4", "space_group": "P-1", "property": "orbital make-up of the electronic states", "method": {"name": "r²SCAN+rVV10, with Löwdin's projections of the states", "program": "our DFT code", "known_error": "In our tests on 61 crystals, our DFT code and VASP agreed within 0.05 eV on a centre and 1 point on a share nine times in ten, but another choice of orbitals often changes a share by 10 to 60% of itself, and typically moves a centre by 0.1 eV, or by 0.3 for an early metal's d and 0.7 for a metal's p."}, "notes": ["Our DFT code projects the states on free atoms' orbitals, made orthogonal by Löwdin's method, and our own script averages over energy, so counts and shares are approximate.", "A shell's centre is the mean energy of the middle 80% of its filled states, over all its element's atoms, and its marks are the means around their 10% and 90% points. Its count includes its share of the bonds, so a formally empty shell has one too.", "What a shell has below the lowest energy that is counted, as in the 2s bands of N, O and F, is left out, so its count can be short.", "Energies are from the valence-band top, and states are counted down to −12 eV. A shell may have gaps between its marks, so its centre is a mean and needn't be a level. Weight in a distant band can pull a mark far out, and the centre too.", "The shares of the highest filled and the lowest empty state are means over any states that are degenerate with them. Those within 0.3 eV can differ, since a flatter band nearby can outweigh that state.", "The rest of the states lies in shells that aren't named, such as most elements' outer s, or in no orbital, as between the atoms. Most metals' empty p shells aren't projected on, so their neighbours' counts and shares take in part of that weight.", "The remaining notes are on the crystal's structure and ground state.", "r²SCAN binds monovalent Cu in oxides too weakly against divalent Cu and the metal, by about 0.1 eV for each Cu atom in our test against measurement. So it makes Cu₂O unstable against CuO and Cu, though the real one is stable.", "Without a U, the gap in r²SCAN+rVV10 of a compound with moments on an open d shell can be several times too narrow.", "r²SCAN+rVV10 can choose the wrong magnetic order, or give one to a crystal that really has none."], "values": {"filled_shells": {"N 2p": {"electrons_per_atom": 3.6, "centre_eV": -4.4, "lower_mark_eV": -9.6, "upper_mark_eV": -0.8}, "H 1s": {"electrons_per_atom": 0.7, "centre_eV": -5.89, "lower_mark_eV": -9.6, "upper_mark_eV": -3.5}, "Cu 3d": {"electrons_per_atom": 9.2, "centre_eV": -2.2, "lower_mark_eV": -4.5, "upper_mark_eV": -0.6}, "C 2p": {"electrons_per_atom": 2.7, "centre_eV": -5.25, "lower_mark_eV": -9.5, "upper_mark_eV": -1.5}, "O 2p": {"electrons_per_atom": 4.7, "centre_eV": -4.27, "lower_mark_eV": -8.2, "upper_mark_eV": -1.5}}, "shares_within_0.3_eV_of_the_valence_band_top_percent": {"Cu 3d": 63, "N 2p": 15, "O 2p": 8, "C 2p": 4, "H 1s": 1, "the rest": 8}, "shares_within_0.3_eV_of_the_conduction_band_bottom_percent": {"Cu 3d": 62, "O 2p": 29, "C 2p": 4, "H 1s": 1, "the rest": 5}, "shares_of_the_highest_filled_state_percent": {"Cu 3d": 63, "N 2p": 15, "O 2p": 8, "C 2p": 4, "H 1s": 1, "the rest": 8}, "shares_of_the_lowest_empty_state_percent": {"Cu 3d": 62, "O 2p": 29, "C 2p": 4, "H 1s": 1, "the rest": 5}}, "structure": {"cell": {"a": 7.85, "b": 8.444, "c": 11.784, "alpha": 74.2, "beta": 74.71, "gamma": 82.29}, "sites": [["N", "2i", 0.1429, 0.0232, 0.1894], ["H", "2i", -0.0111, 0.5387, 0.1647], ["H", "2i", -0.0015, 0.7463, 0.2772], ["H", "2i", 0.13, 0.4506, 0.5717], ["H", "2i", 0.119, 0.5982, 0.942], ["H", "2i", 0.2144, 0.2464, 0.1896], ["H", "2i", 0.3427, 0.5238, 0.5181], ["H", "2i", 0.2703, 0.8504, 0.8359], ["H", "2i", 0.2365, 0.4928, 0.6751], ["H", "2i", 0.3861, 0.4333, 0.0186], ["H", "2i", 0.4367, 0.044, 0.7612], ["H", "2i", 0.4377, 0.3344, 0.4048], ["H", "2i", 0.4084, 0.7028, 0.3194], ["H", "2i", 0.4379, 0.5009, 0.1955], ["H", "2i", 0.509, 0.7972, 0.4616], ["H", "2i", 0.4337, 0.8504, 0.6046], ["Cu", "2i", 0.0389, 0.998, 0.3861], ["C", "2i", 0.0537, 0.6522, 0.118], ["C", "2i", 0.0599, 0.7655, 0.1814], ["C", "2i", 0.1366, 0.7073, 0.5558], ["C", "2i", 0.1288, 0.6847, 0.9927], ["C", "2i", 0.1451, 0.9121, 0.1219], ["C", "2i", 0.2168, 0.5329, 0.5835], ["C", "2i", 0.2154, 0.8264, 0.9331], ["C", "2i", 0.2203, 0.1602, 0.1347], ["C", "2i", 0.2287, 0.9419, 0.9961], ["C", "2i", 0.2895, 0.1226, 0.477], ["C", "2i", 0.313, 0.2014, 0.0108], ["C", "2i", 0.3214, 0.0899, 0.9389], ["C", "2i", 0.3979, 0.3497, 0.9612], ["C", "2i", 0.4217, 0.1288, 0.8181], ["C", "2i", 0.4577, 0.2061, 0.4538], ["C", "2i", 0.4937, 0.3861, 0.8426], ["C", "2i", 0.5073, 0.2733, 0.7718], ["O", "2i", 0.0757, 0.7751, 0.6426], ["O", "2i", 0.1363, 0.7719, 0.4456], ["O", "2i", 0.192, 0.0936, 0.5835], ["O", "2i", 0.2583, 0.0897, 0.3865]], "relaxed_in": "r²SCAN+rVV10", "starting_structure": "a measured one from the Crystallography Open Database"}, "ground_state": {"method": "r²SCAN+rVV10", "program": "our DFT code", "energy_above_hull_meV_per_atom": 166, "magnetic_order": "antiferromagnetic"}, "notes_on_the_results": {"notes": ["The remaining notes are on the crystal's structure and ground state.", "Its volume ends 7% smaller than in the measured structure from which it began. The calculation leaves out thermal and zero-point expansion."]}, "run_times": {"this_property": ["Our DFT code, r²SCAN+rVV10 single point with density of states (76 atoms, 36 k-points, 280-point k-mesh for the density of states, spin-polarised): 19 min on 16 vCPUs (Intel Xeon)."]}}